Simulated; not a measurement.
{"formula": "Ti2MnNiPt2Ga2", "space_group": "P-4m2", "property": "magnetic ground state among collinear orders", "method": {"name": "r²SCAN", "program": "dft", "known_error": "On metals of V to Ni other than oxides and halides in our tests, it told rightly whether a magnet has a net moment or is an antiferromagnet in 82 of 96, made strong magnets' net moments 14% too large on average, and gave moments to 13 of 22 that have no magnetic order. Its competing phases and elements may have used any of our builds. Put on one zero, their energies agreed within 0.13 meV per atom in nine of ten, but about one magnetic run in fifty ended in another state."}, "notes": ["The moments are spins alone, and a site's is that within a sphere whose radius is about 0.4 of its atom's shortest bond.", "A label such as Pt2 counts that element's sites, in the structure's order.", "The values with spin–orbit coupling rest on a further run, with no atom moved and the spins started along c. All the others leave it out.", "The polarisation is averaged over about 0.1 eV.", "Moments that are too large can reverse the polarisation's sign, as they do in iron.", "In our tests r²SCAN made most magnetic metals' net moments too large, a few by over half. A weak moment can be several times too large, and even a large one may not be real."], "caution": "Some of these results are doubtful; see the notes after them.", "structure": {"cell": {"a": 3.944, "c": 7.335}, "sites": [["Ti", "2g", 0, 0.5, 0.2593], ["Mn", "1a", 0, 0, 0], ["Ni", "1c", 0.5, 0.5, 0.5], ["Pt", "1b", 0.5, 0.5, 0], ["Pt", "1d", 0, 0, 0.5], ["Ga", "2g", 0, 0.5, 0.7453]], "relaxed_in": "r²SCAN", "starting_structure": "a calculated one from the Open Quantum Materials Database"}, "values": {"magnetic_order": "ferrimagnetic", "kind_of_order_is_decided_in_this_method": true, "net_moment_μB_per_formula_unit": 0.65, "magnetisation_T": 0.066, "site_moments_μB": {"Ti": [0.5, 0.11, -0.42], "Mn": [3.37, -3.45], "Ni": 0.43, "Pt2": 0.08, "Ga": [0.03, -0.03]}, "spin_polarisation_at_fermi_level_percent": 10, "with_spin_orbit": {"sizes_of_spin_moments_μB": {"Ti": {"from": 0.09, "to": 0.49}, "Mn": 3.41, "Ni": 0.42}, "net_spin_moment_μB_per_formula_unit": 0.58}, "without_it_on_the_same_k_points": {"sizes_of_spin_moments_μB": {"Ti": {"from": 0.1, "to": 0.49}, "Mn": 3.41, "Ni": 0.42}, "net_spin_moment_μB_per_formula_unit": 0.6}, "list_of_orders": [{"order": "the ground state's order (spins opposed in half of the Mn–Mn pairs at 3.91 Å and all at 7.41 Å)", "energy_meV_per_magnetic_atom": -21}, {"order": "spins opposed in half of the Mn–Mn pairs at 3.91 Å and none at 7.41 Å", "energy_meV_per_magnetic_atom": -18.8}, {"order": "spins opposed in half of the Mn–Mn pairs at 3.91 Å and half at 7.41 Å", "energy_meV_per_magnetic_atom": -15.4}, {"order": "parallel spins on Mn with Ni opposed", "energy_meV_per_magnetic_atom": 0}, {"order": "spins opposed in all of the Mn–Mn pairs at 3.91 Å and all at 7.41 Å", "energy_meV_per_magnetic_atom": 90}]}, "ground_state": {"method": "r²SCAN", "program": "dft", "energy_above_hull_meV_per_atom": 84}, "notes_on_the_results": {"notes": ["By their coarse meshes of k-points, the list's energies can be several meV off.", "The crystal's relaxation moved far from the starting structure.", "Spins are opposed in half of the Mn–Mn pairs at 3.94 Å and in all at 5.58 Å.", "This is the lowest state found from 12 collinear starts. The list's distances and energies, per Mn, are from rougher runs with fewer k-points, on the structure relaxed from parallel spins. With the two compared states relaxed and with the full k-points, this state lies 39 meV per Mn below the state whose large Mn spins are parallel. The list leaves out further states, from +10.8 up.", "In its magnetic order, a distortion strains the crystal by up to 1.0% and shifts atoms by up to 0.05 Å, which is averaged out in the structure that is given."]}}